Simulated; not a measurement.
{"formula": "Ba2ErRuO6", "space_group": "Fm-3m", "property": "altermagnetism and spin splitting", "method": {"name": "r²SCAN", "program": "our DFT code", "known_error": "Its classing of a given order agreed with a second analysis for all 137 antiferromagnets in our tests, so it is as sure as the calculated order and structure."}, "notes": ["These values belong to the calculated collinear order, which may well not be the real one, and another order would have others.", "The class leaves out the moments of the 4f electrons that are held in the core, and so holds only while those have no order of their own.", "The remaining notes are on the crystal's structure and ground state.", "Er is calculated as trivalent, with its 4f electrons held in the core, so their moment and levels are left out. Its PAW file is pslibrary's, regenerated with an added f projector that was set by agreement with VASP.", "r²SCAN can choose the wrong magnetic order, or give one to a crystal that really has none."], "caution": "The crystal's structure or ground state is in some doubt; see the notes after the results.", "values": {"is_altermagnet_without_4f_moments": false, "largest_spin_moment_within_a_sphere_without_4f_moments_μB": 1.57}, "structure": {"cell": {"a": 8.313}, "sites": [["Ba", "8c", 0.25, 0.25, 0.25], ["Er", "4a", 0, 0, 0], ["Ru", "4b", 0.5, 0.5, 0.5], ["O", "24e", 0.2645, 0, 0]], "relaxed_in": "r²SCAN", "starting_structure": "a calculated one from the Materials Project"}, "ground_state": {"method": "r²SCAN", "program": "our DFT code", "energy_above_hull_meV_per_atom": 0, "magnetic_order_without_4f_moments": "antiferromagnetic"}, "notes_on_the_results": {"notes": ["In the calculated order, spins are opposed in 2/3 of the Ru–Ru pairs at 5.88 Å and in none at 8.31 Å. The real crystal's pattern can be another.", "It isn't an altermagnet, since a translation takes one spin's atoms to the other's, which makes the two spins' bands the same at every k-point. None of the orders that were searched is one.", "The remaining notes are on the crystal's structure and ground state.", "Without a U, the gap in r²SCAN of a compound with moments on an open d shell can be several times too narrow.", "The ground state leaves out spin–orbit coupling, which is strong on Ru, and can change or remove the moments, and with them the order and any gap."]}}